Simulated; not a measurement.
{"guest": "Ir", "face": "γ-TiAl(110)", "about": "Ir in place of Ti, from the face inwards. That bears on whether it gathers at the face of a growing film of TiAl, or is buried in it. The face was cut from the crystal with a = 2.81, c = 4.06 Å, with Al outermost. Its indices are those of the usual four-atom cell, whose a is √2 times that one. In r²SCAN+rVV10 a thinner clean slab has a lower magnetic state, which isn't used.", "method": "Plane-wave PAW DFT in VASP 6.6.1, with its usual datasets at 450 eV. rev-vdW-DF2 made the structures, from the proposals of the learned potential PET-MAD. RPBE, BEEF-vdW and r²SCAN+rVV10 are single points on those, with all lengths scaled to each one's own lattice. The face is an ideal one, in a small cell with no other defect, and energies are electronic unless they say otherwise. The slab is Al30Ti24, 11.2 Å thick with its lowest 18 atoms held, in a cell of 0.68 nm² by 24.7 Å. Its k-mesh is 3×3 for structures and 4×4 shifted for energies, which are extrapolated from a Gaussian smearing of 0.2 eV, and have a dipole correction. The slab's runs have no spin, and each state was tested for a magnet from one start in rev-vdW-DF2. Against rev-vdW-DF2's, lengths are +1.2% in RPBE, +0.4% in BEEF-vdW, +0.0% in r²SCAN+rVV10. The guest is counted from solid Ir, and the atom that it replaces from solid Ti, which needn't be in equilibrium with this compound.", "search": "One Ti atom was replaced in each of 2 of its planes. At each site, PET-MAD relaxed 32 starts up to 1.5 Å off the site, and DFT the lowest one or two that stayed within 2.4 Å of it and left the other atoms on theirs. Any structure in which whole planes of the film had slid was set aside, even if lower, since these values are for the unfaulted film. The guest may be lower between the atoms, on top of the face, or where a neighbour has filled the site, none of which is sought here, and nor is any barrier.", "known_errors": ["Our check against measurements, mostly quoted ones, had only lone atoms in pure metals, with no halogen and only two on a lattice site. It added the interstitials' zero-point energies. For the deepest H's energy against the enthalpy of solution in the bulk, in 14 cases (H), rev-vdW-DF2 was off by a mean 0.11 eV (24% of their mean size), and by 21% in the changes between them, which met our mark. The first figure is 42% in RPBE, 52% in BEEF-vdW and 23% in r²SCAN+rVV10. For the face's state against the deepest, beside the enthalpy of segregation, in 15 cases (C, S, Si and H), rev-vdW-DF2 was off by a mean 0.29 eV (23% of their mean size), and by 56% in the changes between them, which missed our mark. The first figure is 25% in RPBE, 25% in BEEF-vdW and 30% in r²SCAN+rVV10. Those on a lattice site were off by 0.70 eV (50%) and 0.75 eV (79%), against measurements that we had marked beforehand as weak.", "In random samples, the differences between a case's states and tops moved by a mean 0.01 eV (1% of their mean size) and at most 0.10 eV, in 174 cases, with two more k-points each way in rev-vdW-DF2. Lone atoms' formation energies then moved by a mean 0.01 eV (1% of their mean size) and at most 0.14 eV, in 171 cases. The Bader charges' grid wasn't tested.", "Our DFT code, a second code with its own datasets, differed on the energies between states and tops by a mean 0.02 eV (1% of their mean size) and at most 0.14 eV, in 122 cases, and in r²SCAN+rVV10 by a mean 0.02 eV (1% of their mean size) and at most 0.15 eV, in 122 cases. It didn't repeat the formation energies.", "On lattice sites, a larger slab moved those differences in rev-vdW-DF2 by a mean 0.11 eV (13% of their mean size) and at most 0.53 eV, in 18 cases, and the formation energies by a mean 0.09 eV (5% of their mean size) and at most 0.59 eV, in 20 cases.", "Between the atoms, a larger slab moved those differences in rev-vdW-DF2 by a mean 0.08 eV (4% of their mean size) and at most 0.37 eV, in 9 cases, and the formation energies by a mean 0.05 eV (4% of their mean size) and at most 0.20 eV, in 9 cases.", "With three times the starts, on the same potential, 1 of 119 states and 1 of 15 tops were new or over 0.05 eV lower."], "sites": [{"site_under_the_outermost_atoms_Å": 1.3, "the_guest_lies": "in the site", "formation_energy_eV": {"rev-vdW-DF2": -1.0, "RPBE": -1.04, "BEEF-vdW": -1.01, "r²SCAN+rVV10": -1.09, "range": "0.09 eV, 9% of their mean size", "signs": "agree"}, "energy_over_that_at_4.2_Å_eV": {"rev-vdW-DF2": -0.52, "RPBE": -0.52, "BEEF-vdW": -0.53, "r²SCAN+rVV10": -0.56, "range": "0.04 eV, 8% of their mean size", "signs": "agree"}, "in_rev-vdW-DF2": {"move_off_the_site_Å": 0.09, "height_over_the_clean_face's_outermost_atoms_Å": -1.4, "nearest_neighbours_Å": {"Ti": [2.66, 2.79, 2.79], "Al": [2.68, 2.68, 2.72, 2.72, 2.8, 2.8, 2.82, 2.82]}, "bader_charge_e": -3.05, "largest_move_of_a_film_atom_Å": 0.16, "it_and_its_neighbours_Å": "Ir 0.00 0.00 -1.40; Ti 0.00 0.00 -4.06; Al 2.25 -0.60 -0.07; Al -2.25 0.60 -0.07; Al 1.41 1.91 -0.08; Al -1.42 -1.91 -0.08; Ti 0.92 -2.63 -1.43; Ti -0.93 2.63 -1.43; Al 2.38 -0.63 -2.73; Al -2.38 0.64 -2.73; Al -1.49 -1.98 -2.73; Al 1.49 1.99 -2.73"}}, {"site_under_the_outermost_atoms_Å": 4.2, "the_guest_lies": "in the site", "formation_energy_eV": {"rev-vdW-DF2": -0.48, "RPBE": -0.52, "BEEF-vdW": -0.48, "r²SCAN+rVV10": -0.53, "range": "0.05 eV, 10% of their mean size", "signs": "agree"}, "in_rev-vdW-DF2": {"move_off_the_site_Å": 0.12, "height_over_the_clean_face's_outermost_atoms_Å": -4.09, "nearest_neighbours_Å": {"Ti": [2.7, 2.74, 2.82, 2.86], "Al": [2.71, 2.72, 2.79, 2.79, 2.79, 2.8, 2.86, 2.87]}, "bader_charge_e": -2.87, "largest_move_of_a_film_atom_Å": 0.12, "it_and_its_neighbours_Å": "Ir 0.00 0.00 -4.09; Ti -0.90 2.54 -4.19; Al -2.32 0.54 -2.79; Al 1.49 1.87 -2.80; Ti 0.04 -0.12 -1.35; Al -2.32 0.55 -5.54; Al 1.48 1.87 -5.53; Al 2.36 -0.74 -2.79; Al -1.41 -2.05 -2.80; Ti 0.03 -0.10 -6.90; Ti 0.95 -2.70 -4.19; Al 2.36 -0.72 -5.53; Al -1.42 -2.04 -5.52"}}], "run_times": ["rev-vdW-DF2 single points on a crystal at several volumes in VASP, 3 runs (1 to 2 atoms): 267 to 539 s each on 16 vCPUs (AMD EPYC, Intel Xeon).", "RPBE single points on a crystal at several volumes in VASP, 3 runs (1 to 2 atoms): 35 to 63 s each on 16 vCPUs (AMD EPYC).", "BEEF-vdW single points on a crystal at several volumes in VASP, 3 runs (1 to 2 atoms): 226 to 542 s each on 16 vCPUs (AMD EPYC, Intel Xeon).", "r²SCAN+rVV10 single points on a crystal at several volumes in VASP, 3 runs (1 to 2 atoms): 80 to 160 s each on 16 vCPUs (AMD EPYC).", "a search with the learned potential PET-MAD, 3 runs (54 atoms): 37 to 57 s each on 16 vCPUs (AMD EPYC, Intel Xeon).", "rev-vdW-DF2 relaxation of a slab in VASP, with the learned potential PET-MAD choosing the steps, 4 runs (54 atoms): 541 to 975 s each on 16 vCPUs (AMD EPYC, Intel Xeon).", "rev-vdW-DF2 single point on a slab in VASP, with Bader's charges by critic2, 3 runs (54 atoms): 585 to 658 s each on 16 vCPUs (AMD EPYC).", "RPBE, BEEF-vdW and r²SCAN+rVV10 single points on a slab in VASP, 3 runs (54 atoms): 2,292 to 2,837 s each on 16 vCPUs (AMD EPYC).", "rev-vdW-DF2 test for spin in VASP, 3 runs (54 atoms): 1,442 to 6,082 s each on 16 vCPUs (AMD EPYC)."]}